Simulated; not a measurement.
{"formula": "Mg3CuSi2", "space_group": "Pnma", "property": "optical response and colour of a metal", "method": {"name": "r²SCAN", "program": "dft", "known_error": "In our tests on 21 metals, its reflectance near 633 nm missed the measured one by 4 percentage points in the median, but by 19 to 28 in copper, TiN and AuAl₂, and in an earlier test by 38 in VN."}, "notes": ["The spectrum is that of independent particles, without local fields or spin–orbit coupling. The free electrons' damping isn't calculated, but taken as 0.1 eV. The transitions between bands are smeared by 0.1 eV, and their lifetimes, which would smooth peaks and dips, are left out.", "A reflectance is a flat surface's at normal incidence, and the colour is that of its mirror reflection in daylight. They and ε are means over polarisations. The film is free-standing and has that mean ε, and the sunlight is AM1.5G. The sphere is far smaller than the wavelength, and a value for a range is a mean over photon energy. The dip is the lowest clear local minimum from 390 to 750 nm, and its place is only rough.", "The lowest plasmon is taken as the first energy at which ε₁ rises through zero with an ε₂ under 2, or under 5 if that zero is sharp. The strongest peak of energy loss can lie far higher. Over 8 eV ε₁ often grazes zero, so the plasmon can be many eV wide, and another zero could have counted. Its energy hasn't been tested against measurement."], "values": {"unscreened_plasma_energy_of_free_electrons_eV": 3.53, "least_unscreened_plasma_energy_over_polarisations_eV": 2.85, "polarisation_of_plasmon_and_onset": "along b", "lowest_plasmon_eV": 14.6, "interband_onset_eV": null, "reflectance_percent": {"450 nm": 50, "550 nm": 55, "633 nm": 60, "650 nm": 61}, "permittivity_at_633_nm": {"ε1": -4.7, "ε2": 24}, "dip_in_reflectance": {"wavelength_nm": 440, "reflectance_percent": 49}, "interband_ε2": {"0.5 eV": 61, "0.75 eV": 41, "1 eV": 31, "1.25 eV": 24, "1.5 eV": 24, "2 eV": 22, "3 eV": 15, "5 eV": 6.2}, "plasmonic_quality_−ε1/ε2_at_633_nm": 0.2, "colour_CIELAB": {"L*": 79, "a*": 2, "b*": 6, "C*": 6}, "sunlight_absorbed_by_an_opaque_piece_percent": 41, "daylight_through_a_10_nm_film_percent": 24, "width_of_hyperbolic_range_eV": 0.0, "absorption_of_a_small_sphere_in_water_um2_per_um3": {"400 to 700 nm": 16, "700 to 1350 nm": 5.1}, "mean_interband_ε2_from_800_to_2500_nm": 34}, "structure": {"cell": {"a": 10.379, "b": 3.928, "c": 10.713}, "sites": [["Mg", "4c", 0.0534, 0.25, 0.1145], ["Mg", "4c", 0.2166, 0.25, 0.7937], ["Mg", "4c", 0.3763, 0.25, 0.0488], ["Cu", "4c", 0.1228, 0.25, 0.3629], ["Si", "4c", 0.3069, 0.25, 0.486], ["Si", "4c", 0.4835, 0.25, 0.8073]], "relaxed_in": "r²SCAN", "starting_structure": "a calculated one from the Alexandria database"}, "ground_state": {"method": "r²SCAN", "program": "dft", "energy_above_hull_meV_per_atom": 111, "magnetic_order": "none"}, "notes_on_the_results": {"notes": ["The free electrons' plasma energy is 3.53 eV (2.8 along a, 4.4 along b and 3.1 along c). The plasmon is given for light polarised along b, where the crystal conducts best. That polarisation's ε₁ first rises through zero at 2.37 eV, but with an ε₂ of 11 that is too damped to count as a plasmon. The lowest zero that is sharp, or has little loss, is the plasmon at 14.60 eV.", "For light polarised along b, the ε₂ of the transitions between bands is already over 1 at 0.3 eV, the lowest energy that is looked at, so no onset is given. A clear window, in which it stays under 1 just above the plasmon, is looked for only where the plasmon lies under 5 eV.", "At 633 nm, depending on the polarisation, it reflects 60% along a, 57% along b and 65% along c, a contrast of 8 points.", "The absorption of a small sphere of it in water has no strong, clear peak between 0.5 and 5 eV, but rises to 76 μm² per μm³ by 5 eV. The sphere's plasmon needs ε₁ near −3.5 and a small ε₂.", "From 0.49 eV to 1.93 eV, ε₁ is negative for one polarisation and positive for another, and that is the widest of several such stretches. But to count as hyperbolic it has to be larger in size than ε₂ in both, and no such range is 0.05 eV wide. Within that stretch it comes nearest at 1.60 eV, where ε is 9.3 + 23i along a, −6.7 + 17i along b and 6.6 + 36i along c."]}, "run_times": {"this_property": ["r²SCAN single point with independent-particle optics (24 atoms, 144 k-points, 72-point k-mesh for the optics, 245 bands, k·p interpolation between the k-points): 85 s on 16 vCPUs (Intel Xeon)."]}}